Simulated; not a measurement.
{"formula": "C26H12N4S2", "space_group": "P-1", "property": "Bader charges", "method": {"name": "r²SCAN+rVV10, with Bader's analysis of the density", "program": "our DFT code", "known_error": "In our tests on over 100 crystals, our DFT code's and VASP's mean charges of an element differed by 0.01 e in the median, and by about 0.3 e at most, in perchlorates, where our DFT code's match a calculation with all the electrons."}, "notes": ["Sites are numbered by element in the order of the structure's list, and are given only where an element's atoms differ by 0.05 e or more.", "A Bader charge is not an oxidation state: in a salt it's usually smaller, and in an alloy it also counts how the atoms share the space.", "Our own script averages the atoms' charges, and gives any maximum of the density on a bond between two like atoms of a non-metal or metalloid to those atoms."], "caution": "The crystal's structure or ground state is in some doubt; see the notes after the results.", "structure": {"cell": {"a": 6.933, "b": 7.709, "c": 9.007, "alpha": 80.96, "beta": 89.17, "gamma": 87.55}, "sites": [["C", "2i", 0.0085, 0.4435, 0.3583], ["C", "2i", 0.0448, 0.6707, 0.5193], ["C", "2i", 0.056, 0.619, 0.3733], ["C", "2i", 0.1131, 0.7369, 0.2484], ["C", "2i", 0.1335, 0.6903, 0.103], ["C", "2i", 0.1557, 0.9121, 0.2595], ["C", "2i", 0.3046, 0.0285, 0.7457], ["C", "2i", 0.3133, 0.1021, 0.8783], ["C", "2i", 0.3529, 0.1247, 0.6088], ["C", "2i", 0.3706, 0.2725, 0.8769], ["C", "2i", 0.4146, 0.2965, 0.6039], ["C", "2i", 0.4219, 0.3695, 0.7394], ["C", "2i", 0.4742, 0.4205, 0.4804], ["H", "2i", 0.0148, 0.4028, 0.2485], ["H", "2i", 0.0792, 0.8036, 0.5315], ["H", "2i", 0.2577, 0.8952, 0.7528], ["H", "2i", 0.2744, 0.0248, 0.9844], ["H", "2i", 0.3434, 0.0709, 0.5051], ["H", "2i", 0.3739, 0.3283, 0.9799], ["N", "2i", 0.1551, 0.6562, 0.9829], ["N", "2i", 0.1898, 0.0566, 0.2662], ["S", "2i", 0.5005, 0.5841, 0.7106]], "relaxed_in": "r²SCAN+rVV10", "starting_structure": "a measured one from the Crystallography Open Database"}, "values": {"mean_charges_e": {"C": 0.13, "H": 0.09, "N": -1.24, "S": 0.29}, "charges_of_unlike_sites_e": {"C1": 0.0, "C2": -0.01, "C3": 0.05, "C4": 0.2, "C5": 0.95, "C6": 0.94, "C7": -0.02, "C8": -0.03, "C9": -0.03, "C10": 0.0, "C11": 0.02, "C12": -0.22, "C13": -0.2, "H1": 0.13, "H2": 0.08, "H3": 0.08, "H4": 0.07, "H5": 0.08, "H6": 0.09}, "mean_basin_volumes_Å3": {"C": 9.9, "H": 6.4, "N": 22.5, "S": 24.7}}, "ground_state": {"method": "r²SCAN+rVV10", "program": "our DFT code", "energy_above_hull_meV_per_atom": 312, "magnetic_order": "none"}, "notes_on_the_results": {"notes": ["The remaining notes are on the crystal's structure and ground state.", "Its volume ends 7% smaller than in the measured structure from which it began. The calculation leaves out thermal and zero-point expansion.", "In our tests on crystals of molecules, so narrow a gap in r²SCAN+rVV10 was typically 25 to 40% narrower than HSE06's, which may itself be too narrow."]}, "run_times": {"this_property": ["Our DFT code, r²SCAN+rVV10 single point with Bader charges (44 atoms, 90 k-points): 28 s on 16 vCPUs (AMD EPYC)."]}}